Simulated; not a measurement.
{"formula": "Rh4Zn3Ga", "space_group": "P4/mmm", "property": "plasma frequency and Fermi velocity", "method": {"name": "r²SCAN", "program": "The DFT code and BoltzTraP2 26.3.1", "known_error": "In our tests on 28 metals, its plasma frequencies missed the measured ones by 13% in the median and were mostly too high, most of all in the magnets Fe and FeSn, at 1.7 and 2.6 times the measured."}, "notes": ["BoltzTraP2 interpolated the bands from 1152 irreducible k-points. The sums over the Fermi surface are at 300 K, without spin–orbit coupling. The plasma frequency is Drude's, unscreened. All electrons are taken to have one mean free path λ, which isn't calculated. Correlations that make electrons heavier are left out."], "structure": {"cell": {"a": 4.224, "c": 5.968}, "sites": [["Rh", "4i", 0, 0.5, 0.2524], ["Zn", "1a", 0, 0, 0], ["Zn", "1b", 0, 0, 0.5], ["Zn", "1c", 0.5, 0.5, 0], ["Ga", "1d", 0.5, 0.5, 0.5]], "relaxed_in": "r²SCAN", "starting_structure": "a calculated one from the Open Quantum Materials Database"}, "values": {"plasma_frequency_eV": 6.49, "rms_fermi_velocity_1e5_m_per_s": 7.74, "resistivity_times_mean_free_path_1e-16_ohm_m2": 9.41, "lowest_plasma_frequency_eV": 6.48, "highest_plasma_frequency_eV": 6.49, "resistivity_times_mean_free_path_along_best_axis_1e-16_ohm_m2": 9.3, "resistivity_times_mean_free_path_along_worst_axis_1e-16_ohm_m2": 9.63}, "ground_state": {"method": "r²SCAN", "program": "dft", "energy_above_hull_meV_per_atom": 0, "magnetic_order": "none"}, "notes_on_the_results": {"notes": ["The plasma frequency is 6.49 eV in the ab plane and 6.48 along c, with a root mean square of 6.49. On their own k-mesh, these sums have 0.36 states per eV and atom at the Fermi level.", "The resistivity times λ is 9.30 × 10⁻¹⁶ Ω m² in the ab plane and 9.63 along c, with a harmonic mean of 9.41."]}, "run_times": {"this_property": ["r²SCAN single point with band energies, 2 runs (8 atoms, 400 k-points): 16 s (bands at 75 k-points) and 17 s (bands at 189 k-points) on 4 vCPUs (AMD EPYC).", "r²SCAN single point with band energies, 5 runs (8 atoms, 400 k-points): from 11 s (bands at 320 k-points) to 18 s (bands at 1,152 k-points) on 16 vCPUs (AMD EPYC), summing to 67 s.", "BoltzTraP2, band interpolation and Boltzmann transport, 4 runs (8 atoms): from 19 s (8 bands, 75 irreducible k-points) to 33 s (9 bands, 1,152 irreducible k-points) on 4 vCPUs (AMD EPYC), summing to 96 s.", "Together these used 26 vCPU-minutes."]}}